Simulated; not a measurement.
{"formula": "K2Sn3Cl8", "space_group": "C2/m", "property": "Mössbauer parameters", "of": {"nucleus": "119Sn"}, "method": {"name": "r²SCAN+rVV10", "program": "dft", "known_error": "In our tests its isomer shifts missed 27 measured ones by 0.12 mm/s on average, and its splittings were typically a quarter off, and too large for tin(II)."}, "notes": ["The parameters are for atoms at rest. Velocities are for the γ ray of 23.87 keV. The splitting has the sign of eQVzz, for the excited level's tabulated quadrupole moment Q of −132 mb (Stone, IAEA, INDC(NDS)-0833, 2021). A site's number counts its element's sites in the structure's order.", "The isomer shift is against CaSnO₃ or SnO₂, from the density at the nucleus by a straight line that is fitted to the measured shifts of 27 sites. How well it ranks similar crystals hasn't been tested.", "Spin–orbit coupling is left out, which can move the gradients at and beside Sn. In our tests it moved some heavy elements' by next to nothing, and Bi's in Bi₂Se₃ by over half.", "Where the asymmetry is near 1, the signs and Vzz's axis say little.", "The remaining notes are on the crystal's structure and ground state.", "The gap of a halide in r²SCAN+rVV10 is typically 25 to 35% too narrow, by our tests."], "caution": "The crystal's structure or ground state is in some doubt; see the notes after the results.", "values": {"sites": {"Sn1": {"isomer_shift_mm_per_s": 4.39, "quadrupole_splitting_mm_per_s": -0.16, "Vzz_1e21_V_per_m2": 1.8, "asymmetry": 0.67, "Vzz_axis": "along b"}, "Sn2": {"isomer_shift_mm_per_s": 4.12, "quadrupole_splitting_mm_per_s": 0.46, "Vzz_1e21_V_per_m2": -4.93, "asymmetry": 0.87, "Vzz_axis": "along b"}}, "mean_isomer_shift_mm_per_s": 4.21}, "structure": {"cell": {"a": 15.206, "b": 7.679, "c": 7.366, "beta": 108.58}, "sites": [["K", "4i", 0.2653, 0, 0.8119], ["Sn", "2a", 0, 0, 0], ["Sn", "4h", 0, 0.2388, 0.5], ["Cl", "4i", 0.1354, 0, 0.3718], ["Cl", "4i", 0.3991, 0, 0.5668], ["Cl", "8j", 0.112, 0.2465, 0.8836]], "relaxed_in": "r²SCAN+rVV10", "starting_structure": "a calculated one from the Alexandria database"}, "ground_state": {"method": "r²SCAN+rVV10", "program": "dft", "energy_above_hull_meV_per_atom": 74, "magnetic_order": "none"}, "notes_on_the_results": {"notes": ["By Löwdin's projections, Sn1's valence shell holds 1.96 s and 1.30 p electrons, of which the p orbital along the axis of Vzz holds 0.42 electrons, and the two across it 0.44 each on average; Sn2's valence shell holds 1.91 s and 1.38 p electrons, of which the p orbital along the axis of Vzz holds 0.50 electrons, and the two across it 0.44 each on average. These counts move charge from anions to cations, so they compare only between sites with like neighbours, and to about 0.03 electron. In our tests an imbalance of under 0.2 electron followed the gradient poorly. In a few test crystals an s electron was worth about +3.6 mm/s of shift, and a p electron −0.4.", "The remaining notes are on the crystal's structure and ground state.", "The crystal's relaxation moved far from the starting structure."]}, "run_times": {"this_property": ["r²SCAN+rVV10 single point with electric field gradients (13 atoms, 100 k-points): 18 s on 16 vCPUs (Intel Xeon).", "r²SCAN+rVV10 single point (13 atoms, 100 k-points): 16 s on 16 vCPUs (Intel Xeon).", "Together these used 9.1 vCPU-minutes."]}}